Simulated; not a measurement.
{"formula": "C2H8AsNO6", "space_group": "P2_1/c", "property": "relaxed structure and formation energy", "method": {"name": "r²SCAN+rVV10", "program": "dft", "known_error": "On molecular and organic crystals with hydrogen in our tests, none with a Hubbard U, it put 14 formation energies 0.1 eV per atom below their measured enthalpies, and made volumes 5% too small, on average. Its competing phases and elements may have used any of our builds. Put on one zero, their energies agreed within 0.13 meV per atom in nine of ten, but about one magnetic run in fifty ended in another state."}, "notes": ["The hull is built from a list of measured and predicted phases of these elements, in the same method. Most of those were relaxed by a learned potential and then loosely by DFT, which in a few left the potential's cell as it was.", "The formation energy leaves out zero-point energy, which matters with so much hydrogen, and in our tests those of compounds rich in N–H bonds lay 0.06 to 0.19 eV per atom below their measured enthalpies.", "The cohesive energy is relative to free atoms, and not to free molecules.", "An organic compound can lie far above the hull and still keep, since its bonds change only over high barriers.", "The groups are judged by their atoms' distances, and leave out bonds to metals.", "A label such as C1 counts that element's sites, in the structure's order.", "Our list of phases has no other structure of this formula, so none was compared.", "In a crystal of molecules, the gap in r²SCAN+rVV10 was typically 35 to 45% narrower than by G₀W₀ in our tests."], "structure": {"cell": {"a": 7.789, "b": 4.671, "c": 17.363, "beta": 91.82}, "sites": [["C", "4e", 0.2064, 0.2348, 0.0696], ["C", "4e", 0.2817, 0.1346, 0.4989], ["H", "4e", -0.0042, 0.2068, 0.8167], ["H", "4e", 0.091, 0.1158, 0.0524], ["H", "4e", 0.1708, 0.1037, 0.6114], ["H", "4e", 0.2619, 0.6687, 0.9266], ["H", "4e", 0.2814, 0.5884, 0.6486], ["H", "4e", 0.3845, 0.5927, 0.5647], ["H", "4e", 0.3698, 0.0828, 0.308], ["H", "4e", 0.4383, 0.1472, 0.1294], ["As", "4e", 0.25, 0.5319, 0.2944], ["O", "4e", 0.0902, 0.1112, 0.8487], ["O", "4e", 0.1786, 0.6612, 0.2105], ["O", "4e", 0.2094, 0.6082, 0.9781], ["O", "4e", 0.3465, 0.7231, 0.8513], ["O", "4e", 0.392, 0.2415, 0.7762], ["O", "4e", 0.3974, 0.2497, 0.965], ["N", "4e", 0.3332, 0.0372, 0.1057]], "relaxed_in": "r²SCAN+rVV10", "before_relaxation": {"source": "a measured one from the Crystallography Open Database", "space_group": "P2_1/c", "cell": {"a": 7.919, "b": 4.744, "c": 17.59, "beta": 91.71}, "sites": [["C", "4e", 0.2144, 0.2401, 0.0697], ["C", "4e", 0.2851, 0.1389, 0.4981], ["H", "4e", 0.0177, 0.1681, 0.8167], ["H", "4e", 0.1109, 0.1384, 0.0575], ["H", "4e", 0.188, 0.1084, 0.6045], ["H", "4e", 0.2479, 0.6459, 0.9358], ["H", "4e", 0.2957, 0.5223, 0.6483], ["H", "4e", 0.3612, 0.591, 0.5743], ["H", "4e", 0.3623, 0.1501, 0.306], ["H", "4e", 0.4325, 0.1432, 0.1178], ["As", "4e", 0.2437, 0.5496, 0.2926], ["O", "4e", 0.085, 0.0838, 0.8448], ["O", "4e", 0.1793, 0.6752, 0.209], ["O", "4e", 0.2121, 0.5966, 0.977], ["O", "4e", 0.3403, 0.7143, 0.8485], ["O", "4e", 0.3794, 0.2213, 0.776], ["O", "4e", 0.3979, 0.2483, 0.9654], ["N", "4e", 0.3381, 0.0486, 0.1061]]}}, "values": {"formation_energy_eV_per_atom": -0.88, "energy_above_hull_meV_per_atom": 103, "cohesive_energy_eV_per_atom": 4.16, "band_gap_eV": 4.93, "gap_is_direct": false, "least_direct_gap_eV": 4.96, "density_g_per_cm3": 2.28, "volume_Å3_per_atom": 8.77, "magnetic_order": "none", "covalent_groups_of_non_metals_per_formula_unit": {"C2H6NO2": 1, "H2AsO4": 1}, "dimensions_of_bonding": 0, "is_polar": false, "nearest_neighbours_Å": {"H–O": 1.01, "H–N": 1.03, "C–H": 1.09, "C–O": 1.22, "As–O": 1.66}, "neighbours": {"C1": "2 H at 1.09 Å (108° apart), 1 N at 1.48 Å and 1 C at 1.51 Å (N–C–C 109°)", "C2": "2 O at 1.22 and 1.31 Å (125° apart) and 1 C at 1.51 Å", "H1, H4 and H7": "1 O at 1.01 to 1.03 Å, facing 1 O at 1.50 to 1.63 Å (O–H···O 163 to 174°)", "H2 and H3": "1 C at 1.09 Å", "H5, H6 and H8": "1 N at 1.03 to 1.04 Å, facing 1 O at 1.79 to 1.94 Å (N–H···O 141 to 171°)", "As": "4 O at 1.66 to 1.73 Å [AsO₄ tetrahedron, angles 105 to 114°]", "O1 and O5": "1 H at 1.01 Å and 1 As at 1.72 to 1.73 Å", "O2 and O4": "1 H at 1.50 to 1.55 Å (bonded to another atom) and 1 As at 1.66 to 1.67 Å", "O3": "1 H at 1.03 Å and 1 C at 1.31 Å", "O6": "1 C at 1.22 Å", "N": "3 H (1 at 1.03 and 2 at 1.04 Å) and 1 C at 1.48 Å"}, "lowest_mixture_of_other_formulas": [{"formula": "NH4HCO3", "space_group": "Pccn", "share_of_atoms": 0.556, "formation_energy_eV_per_atom": -0.965, "structure_is_from": "the Materials Project"}, {"formula": "H2O", "space_group": "R-3", "share_of_atoms": 0.25, "formation_energy_eV_per_atom": -1.067, "structure_is_from": "the Materials Project"}, {"formula": "As2O3", "space_group": "P2_1/c", "share_of_atoms": 0.139, "formation_energy_eV_per_atom": -1.299, "structure_is_from": "the Materials Project"}, {"formula": "C", "share_of_atoms": 0.056}], "energy_above_that_mixture_meV_per_atom": 103}, "measured": ["Measured at an unlisted temperature: a = 7.919 Å, b = 4.744 Å, c = 17.590 Å and β = 91.71° (Andrade et al., Zeitschrift für Kristallographie - New Crystal Structures 214, 535, 1999; COD 8101582). The relaxed volume is 4.4% smaller. In the measured cell, the relaxed fractional coordinates put every atom but H within 0.16 Å of its measured place, and every H within 0.34 Å. A measured place of H is often rough, above all where it was found with X-rays, which hardly see H and put it too near the atom that it is bonded to.", "Measured: volume 9.17 Å³/atom (293 K, diffraction)."], "notes_on_the_results": {"notes": ["DFT reaches this structure both by itself and after a learned potential has taken the relaxation's first steps. No distortion of lower symmetry was looked for, except any that an order of spins or orbitals brings, so the crystal may be unstable against one.", "The strongest bonds, judged by their lengths, form separate C₂H₆O₂N and H₂AsO₄ groups, and the shortest contact between those is H–O at 1.50 Å. Between atoms other than H it is O–O at 2.53 Å.", "The formation energy is relative to graphite, H₂ molecules, grey As, O₂ molecules and N₂ molecules.", "No moments survive from a start with parallel spins.", "The band gap is indirect, from the zone-boundary point k = (0.5, 0, 0) to Γ. The least direct gap lies at Γ. Here k is in the reciprocal axes of the conventional cell."]}, "run_times": {"relaxation_and_ground_state": ["The learned potential PET-MAD, first guess at the structure, which DFT may not use (72 atoms): 26 s on 4 vCPUs (Intel Xeon).", "r²SCAN+rVV10 single point, 2 runs (72 atoms, 18 k-points, spin-polarised): 21 to 22 s each on 16 vCPUs (Intel Xeon).", "r²SCAN+rVV10 relaxation, 4 runs (72 atoms): from 13 s (15 k-points, 11 steps) to 36 s (15 k-points, 7 steps) on 16 vCPUs, summing to 96 s.", "r²SCAN+rVV10 single point with band energies, 2 runs (72 atoms, 18 k-points): 8 s (bands at 20 k-points) and 30 s (bands at 47 k-points) on 16 vCPUs.", "Together these used 49 vCPU-minutes."]}}